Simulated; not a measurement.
{"formula": "BaLaMg2", "space_group": "P4/mmm", "property": "magnetic ground state among collinear orders", "method": {"name": "r²SCAN", "program": "dft", "known_error": "On metals with no moment on V to Ni or in an f shell in our tests, it told rightly whether a magnet has a net moment or is an antiferromagnet in 4 of 7, gave moments to 7 of 18 that have no magnetic order, and made weak magnets' moments several times too large. Its competing phases and elements may have used any of our builds. Put on one zero, their energies agreed within 0.13 meV per atom in nine of ten, but about one magnetic run in fifty ended in another state."}, "notes": ["The moments are spins alone, and a site's is that within a sphere whose radius is about 0.4 of its atom's shortest bond."], "caution": "Some of these results are doubtful; see the notes after them.", "structure": {"cell": {"a": 4.169, "c": 8.406}, "sites": [["Ba", "1a", 0, 0, 0], ["La", "1b", 0, 0, 0.5], ["Mg", "2h", 0.5, 0.5, 0.2869]], "relaxed_in": "r²SCAN", "starting_structure": "a calculated one from the Alexandria database"}, "values": {"magnetic_order": "ferromagnetic", "kind_of_order_is_decided_in_this_method": false, "net_moment_μB_per_formula_unit": 0.23, "magnetisation_T": 0.018, "site_moments_μB": {"La": 0.13}, "spin_polarisation_at_fermi_level_percent": -21, "list_of_orders": [{"order": "parallel spins", "energy_meV_per_magnetic_atom": 0}, {"order": "no moments", "energy_meV_per_magnetic_atom": 13.2}]}, "ground_state": {"method": "r²SCAN", "program": "dft", "energy_above_hull_meV_per_atom": 39}, "notes_on_the_results": {"notes": ["By their coarse meshes of k-points, the list's energies can be several meV off.", "The polarisation is averaged over about 0.1 eV, and is negative since it favours the minority spin.", "The magnetic order is undecided, since the lowest states are too close to rank with confidence. The values are for one of them. DFT often gives a metal weak moments that the real one lacks, so this one's may not be real.", "No state is clearly lower than this one, of those found from six collinear starts. The list's distances and energies, per La, are from rougher runs with fewer k-points, on the structure relaxed from parallel spins. With the two compared states relaxed and with the full k-points, the best other state lies 1.6 meV per La higher. One rougher run, whose opposed spins are slight within the atomic spheres, ended 0.7 meV per La below parallel spins, and isn't counted among the other states."]}}